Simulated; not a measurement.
{"formula": "MgTi2O5", "space_group": "Cmcm", "property": "a calculation that gave no result", "of": {"calculation": "a search for hops in a learned potential", "settings": {"ion": "O", "by": "interstitial"}}, "method": {"name": "a search for hops in a learned potential, for the crystal as relaxed in r²SCAN", "program": "UPET 0.3.1, and the DFT code"}, "notes": ["The remaining notes are on the crystal's structure and ground state.", "In a wide-gap oxide of Ti, V, Nb, Ta, Mo or W, the gap in r²SCAN is typically 0 to 15% below the measured edge of absorption, by our tests."], "structure": {"cell": {"a": 3.728, "b": 9.724, "c": 10.015}, "sites": [["Mg", "4c", 0, 0.196, 0.25], ["Ti", "8f", 0, 0.1328, 0.5672], ["O", "4c", 0, 0.7833, 0.25], ["O", "8f", 0, 0.0465, 0.113], ["O", "8f", 0, 0.3137, 0.0623]], "relaxed_in": "r²SCAN", "starting_structure": "a calculated one from the Materials Project"}, "ground_state": {"method": "r²SCAN", "program": "dft", "energy_above_hull_meV_per_atom": 0, "magnetic_order": "none"}, "notes_on_the_results": {"notes": ["No barrier is given for interstitial O, since the search in the learned potential failed to reach the saddle of a hop that may decide the barrier, and a second search, in PET-OMat, gave no sound path either. So DFT had no sound path to calculate. The search ran in the learned potential PET-MAD, in a supercell of 80 atoms that repeats every 9.7 Å, with the crystal's lattice held. The interstitial's forms were then relaxed again in a cell of 320 atoms (14.5 Å), whose energies are given. The potential has no notion of charge. The interstitial can rest in several forms. Form A is at (0.30, 0.54, 0.12), with 2 Ti at 2.00 to 2.14 Å, 1 Mg at 2.15 Å and 1 O at 1.48 Å. Form B, which is 0.33 eV higher, is at (0.50, 0.21, 0.22), with 2 Mg at 1.99 Å and 1 O at 1.47 Å. Form C, which is 0.33 eV higher, is at (0.50, 0.36, 0.25), with 2 Ti at 1.96 Å and 1 O at 1.46 Å. Halfway along, and roughly relaxed by the potential in the smaller cell, one hop whose saddle wasn't reached lies at 0.88 eV. The search broke down there, so that is no result. Its band had its highest image at 10.93 eV when given up, which is no result either. The search was then repeated with PET-OMat as the potential. As the potential relaxes them, without DFT, the hops that it followed to a saddle cross the crystal along a at 1.57 eV, which is at best an upper limit. That figure doesn't count as a value. Halfway along, and roughly relaxed by the potential in the smaller cell, one hop whose saddle wasn't reached lies at 1.44 eV. The search broke down there, so that is no result. Its band had its highest image at 31.52 eV when given up, which is no result either. Every barrier, place, length and energy here, but the perfect crystal's, comes from structures that the learned potential relaxed and DFT didn't. Fixed settings of the search for hops, unless a run says otherwise: BFGS relaxes the defect's forms to 0.015 eV/Å or for 150 steps, whichever comes first. A band starts with 5 to 9 images between its ends, and has springs of 1 eV/Å² and the improved tangent. FIRE moves it to 0.3 eV/Å or for 25 steps, and then, with its top image climbing and looser limits for the others, to 0.04 eV/Å or for 80 steps. A band that passes a resting place is split there. A top image that hasn't settled is then moved on its own, by BFGS. A hop is given up if its ends relax to other places, if over 0.12 eV/Å is left on its top image, or if an atom jumps over 2.2 Å between images. In a larger cell BFGS relaxes each form and saddle to 0.01 eV/Å or for 110 steps, with a saddle kept from moving along its band. Any band still running 120 minutes into the search is stopped, and so is any relaxation at 180 minutes. Within one search, any second potential only recalculates the energies, with no atom moved, and its figures aren't given here."]}, "run_times": {"this_calculation": ["The learned potential PET-MAD, relaxations and nudged elastic bands for an interstitial's hops (81 atoms, at least 1 path, minima and saddles relaxed again with 321 atoms): 2.0 h on 16 vCPUs (AMD EPYC).", "The learned potential PET-OMat, relaxations and nudged elastic bands for an interstitial's hops (81 atoms, at least 12 paths, minima and saddles relaxed again with 321 atoms): 2.1 h on 16 vCPUs (AMD EPYC).", "Together these used 65 vCPU-hours."]}}